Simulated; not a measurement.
{"formula": "RbMoO2F3", "space_group": "Imma", "property": "spin–orbit splittings at the band edges", "method": {"name": "r²SCAN with spin–orbit coupling", "program": "dft", "known_error": "In our tests on 11 semiconductors with no atom heavier than tellurium, r²SCAN's split-off energies were typically 5% under the measured ones (in Carrier and Wei, arXiv:cond-mat/0403409), while its gaps are usually too narrow, and its spin splittings have had only one test against measurement (Sakano et al., arXiv:1205.3005)."}, "notes": ["The bands, and so the gap, were made self-consistent with spin–orbit coupling, with no atom moved.", "The crystal has an inversion, which with time reversal keeps every level twofold, so no band's spins are split.", "Coordinates of k are in the reciprocal axes of the conventional cell.", "The remaining notes are on the crystal's structure and ground state.", "In a wide-gap oxide of Ti, V, Nb, Ta, Mo or W, the gap in r²SCAN is typically 0 to 15% below the measured edge of absorption, by our tests."], "structure": {"cell": {"a": 5.518, "b": 6.337, "c": 13.496}, "sites": [["Rb", "4e", 0, 0.25, 0.6359], ["Mo", "4e", 0, 0.25, 0.1279], ["O", "8i", 0.2395, 0.25, 0.0493], ["F", "4c", 0.25, 0.25, 0.25], ["F", "8h", 0, 0.0428, 0.8377]], "relaxed_in": "r²SCAN", "starting_structure": "a calculated one from the Open Quantum Materials Database"}, "values": {"r²SCAN_gap_without_the_coupling_eV": 3.92, "r²SCAN_gap_with_the_coupling_eV": 3.91, "valence_top_at": "zone-boundary point k = (0, 0, 1)", "conduction_bottom_at": "near k = (0, 0.42, 0)", "valence_spin_splitting_meV": 0, "valence_spin_splitting_coefficient_α_eV_Å": 0, "conduction_spin_splitting_meV": 0, "conduction_spin_splitting_coefficient_α_eV_Å": 0}, "ground_state": {"method": "r²SCAN", "program": "dft", "energy_above_hull_meV_per_atom": 0, "magnetic_order": "none"}, "notes_on_the_results": {"notes": ["Without the coupling, neither edge is a threefold level that lies clear of the other bands, so no split-off energy is given."]}, "run_times": {"this_property": ["r²SCAN+SOC single point with band energies (14 atoms, 48 k-points, with a search for the band edges over many further k-points): 12 s on 16 vCPUs (AMD EPYC)."]}}